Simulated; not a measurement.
{"formula": "CsPbBrCl2", "space_group": "P4/mbm", "property": "band gap under pressure", "method": {"name": "r²SCAN+rVV10, from cells of slightly less and more volume with the shape and atoms relaxed, at 0 K", "program": "dft", "known_error": "In our tests of r²SCAN on nine mostly stiff crystals without moments, the gap's dE/d ln V was on average 1.0 eV from the measured one and its dE/dP 7 meV per GPa, though a soft crystal's error per GPa can be many times that."}, "notes": ["The slopes leave out spin–orbit coupling, which can change them.", "The remaining notes are on the crystal's structure and ground state.", "Without spin–orbit coupling, the gap in r²SCAN+rVV10 of a halide of Tl or Pb is typically about 10% too narrow.", "With spin–orbit coupling a gap in r²SCAN+rVV10 is usually too narrow, so it needn't be nearer the real one than the gap without."], "caution": "Some of these results are doubtful; see the notes after them.", "structure": {"cell": {"a": 7.732, "c": 5.985}, "sites": [["Cs", "2c", 0, 0.5, 0.5], ["Pb", "2a", 0, 0, 0], ["Br", "2b", 0, 0, 0.5], ["Cl", "4g", 0.178, 0.678, 0]], "relaxed_in": "r²SCAN+rVV10", "starting_structure": "a calculated one, made by putting other elements into a structure from the Materials Project or the Crystallography Open Database and relaxing it with the learned potential PET-OMat"}, "values": {"gap_slope_with_pressure_meV_per_GPa": null, "gap_slope_with_log_volume_eV": null, "least_direct_gap_slope_with_log_volume_eV": null, "hydrostatic_bulk_modulus_GPa": 23.9}, "ground_state": {"method": "r²SCAN+rVV10", "program": "dft", "energy_above_hull_meV_per_atom": 11, "band_gap_eV": 2.27, "band_gap_with_spin_orbit_eV": 1.38, "magnetic_order": "none"}, "notes_on_the_results": {"notes": ["With 2% less and more volume (steps of 0.02 in ln V), and the shape and atoms relaxed, the pressure changes by +0.51 and −0.45 GPa, which is a bulk modulus of 23.9 GPa. Each 1% of volume changes a by 0.39% and c by 0.21%.", "The r²SCAN+rVV10 gap changes by −54 meV when squeezed and by +41 meV when stretched. Those make no single slope. The squeezed side alone gives a dE/d ln V of 2.70 eV and the stretched side 2.03, and neither counts as a result.", "The least direct gap changes by −54 meV when squeezed and by +41 meV when stretched. Those make no single slope. The squeezed side alone gives a dE/d ln V of 2.70 eV and the stretched side 2.03, and neither counts as a result."]}, "run_times": {"this_property": ["r²SCAN+rVV10 relaxation in a fixed cell, 7 runs (10 atoms, 175 k-points): from 7 s (1 step) to 16 s (3 steps) on 16 vCPUs (Intel Xeon), summing to 80 s.", "r²SCAN+rVV10 single point with band energies, 3 runs (10 atoms, bands at 22 k-points): from 10 s (24 k-points) to 11 s (36 k-points) on 4 vCPUs (Intel Xeon), summing to 32 s.", "Together these used 23 vCPU-minutes."]}}